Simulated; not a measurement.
{"formula": "Nb2Cu3Al", "space_group": "P6_3/mmc", "property": "relaxed structure and formation energy", "method": {"name": "r²SCAN", "program": "dft", "known_error": "On alloys and other crystals with few anions or none in our tests, it missed measured formation enthalpies by 0.05 eV per atom and volumes by 1.5% on average. Its competing phases and elements may have used any of our builds. Put on one zero, their energies agreed within 0.13 meV per atom in nine of ten, but about one magnetic run in fifty ended in another state."}, "notes": ["A learned potential took the relaxation's first steps, and DFT finished it. No distortion of lower symmetry was looked for, except any that an order of spins or orbitals brings, so the crystal may be unstable against one.", "The hull is built from a list of measured and predicted phases of these elements, in the same method. Most of those were relaxed by a learned potential and then loosely by DFT, which in a few left the potential's cell as it was.", "In our tests the cohesive energies of 22 transition metals missed by 0.4 eV per atom on average, and a compound carries its elements' errors in proportion.", "The states at the Fermi level are averaged over about 0.1 eV.", "The formation energy is relative to bcc Nb, fcc Cu and fcc Al.", "Our list of phases has no other structure of this formula, so none was compared.", "r²SCAN can give a metal moments that are too large, or that the real one lacks, and can choose the wrong order."], "values": {"formation_energy_eV_per_atom": -0.154, "energy_above_hull_meV_per_atom": 40, "cohesive_energy_eV_per_atom": 4.84, "band_gap_eV": 0.0, "states_at_fermi_level_per_eV_per_atom": 0.81, "unenhanced_sommerfeld_coefficient_mJ_per_K2_per_mol_of_atoms": 1.91, "density_g_per_cm3": 7.94, "volume_Å3_per_atom": 14.06, "magnetic_order": "ferromagnetic", "kind_of_order_is_decided_in_this_method": true, "net_moment_μB_per_formula_unit": 1.74, "dimensions_of_bonding": 3, "is_polar": false, "nearest_neighbours_Å": {"Cu–Cu": 2.41, "Cu–Al": 2.47, "Nb–Cu": 2.85}, "neighbours": {"Nb": "9 Cu (3 at 2.85 and 6 at 2.88 Å), 3 Al at 2.91 Å and 4 Nb (1 at 2.95 and 3 at 3.04 Å)", "Cu": "4 Cu (2 at 2.41 and 2 at 2.55 Å), 2 Al at 2.47 Å and 6 Nb (2 at 2.85 and 4 at 2.88 Å) [icosahedron]", "Al": "6 Cu at 2.47 Å and 6 Nb at 2.91 Å [icosahedron]"}, "shortest_distances_of_other_pairs_Å": {"Al–Al": 3.97}, "lowest_mixture_of_other_formulas": [{"formula": "NbCu2", "space_group": "P6/mmm", "share_of_atoms": 0.5, "formation_energy_eV_per_atom": -0.02, "structure_is_by_analogy": true}, {"formula": "NbCuAl", "space_group": "Cmcm", "share_of_atoms": 0.5, "formation_energy_eV_per_atom": -0.367, "structure_is_from": "our own calculations"}], "energy_above_that_mixture_meV_per_atom": 40}, "structure": {"cell": {"a": 4.955, "c": 7.933}, "sites": [["Nb", "4f", "1/3", "2/3", 0.0639], ["Cu", "6h", 0.8287, 0.6574, 0.25], ["Al", "2a", 0, 0, 0]], "relaxed_in": "r²SCAN", "before_relaxation": {"source": "a guess, made by putting other elements into another crystal's structure, and relaxing or resizing it with learned potentials", "space_group": "P6_3/mmc", "cell": {"a": 4.943, "c": 7.93}, "sites": [["Nb", "4f", "1/3", "2/3", 0.059], ["Cu", "6h", 0.829, 0.658, 0.25], ["Al", "2a", 0, 0, 0]]}}, "notes_on_the_results": {"notes": ["The relaxed crystal is itself among the listed phases, one built by analogy with a form of Nb₂Mn₃Al."]}, "run_times": {"relaxation_and_ground_state": ["The learned potential PET-MAD, first guess at the structure, which DFT may not use (12 atoms): 11 s on 4 vCPUs (AMD EPYC).", "r²SCAN single point, 7 runs (12 atoms): from 12 s (245 k-points, light settings) to 29 s (288 k-points, spin-polarised, light settings) on 4 vCPUs (Intel Xeon), summing to 2.5 min.", "r²SCAN single point, 10 runs (spin-polarised): from 17 s to 1.9 min (both of those: 24 atoms, 120 k-points, light settings) on 16 vCPUs, summing to 8.8 min.", "r²SCAN relaxation, 3 runs (spin-polarised, 5 steps): from 20 s (12 atoms, 320 k-points) to 1.9 min (48 atoms, 72 k-points) on 16 vCPUs (Intel Xeon), summing to 3.1 min.", "r²SCAN single point (12 atoms, 245 k-points, spin-polarised, light settings): 85 s on 4 vCPUs (Intel Xeon).", "r²SCAN single point with band energies (12 atoms, 1,008 k-points, bands at 129 k-points, spin-polarised): 13 s on 16 vCPUs (AMD EPYC).", "Together these used 3.5 vCPU-hours."]}}